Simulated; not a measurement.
{"formula": "TbPd2Ge", "space_group": "Pnma", "property": "electric field gradients and quadrupole couplings", "method": {"name": "r²SCAN", "program": "our DFT code", "known_error": "In our tests on 74 crystals, 83 quadrupole couplings of various elements lay typically 10% from the measured ones, and within 25% four times in five, though small ones can be far off."}, "notes": ["The gradients are for atoms at rest. Vzz is the tensor's principal value of largest size. A coupling is the size of eQVzz/h, for the isotope's tabulated quadrupole moment Q (Stone, IAEA, INDC(NDS)-0833, 2021).", "The gradient at Pd is what is left of large parts that cancel. In our repeats of gradients over 0.3 × 10²¹ V/m² that passed our other checks, our DFT code's and VASP's sizes differed by over a quarter at 3 of 36 sites of Pd and 12 of 55 of Pt.", "In our tests on five metals of lanthanides with 4f in the core, each relaxed in both codes, our DFT code's and VASP's gradients at atoms other than the lanthanide and Pt differed by up to a quarter, and small ones and their asymmetries by more.", "Any hyperfine field from the 4f moments of Tb is left out.", "The remaining notes are on the crystal's structure and ground state.", "Tb is calculated as trivalent, with its 4f electrons held in the core, so their moment and levels are left out. Its PAW file is pslibrary's, regenerated with an added f projector that was set by agreement with VASP."], "caution": "Some of these results are doubtful; see the notes after them.", "structure": {"cell": {"a": 7.395, "b": 7.06, "c": 5.59}, "sites": [["Tb", "4c", 0.0293, 0.25, 0.1471], ["Pd", "8d", 0.1812, 0.0515, 0.587], ["Ge", "4c", 0.3791, 0.25, 0.8539]], "relaxed_in": "r²SCAN", "starting_structure": "a calculated one from the Materials Project"}, "values": {"sites": {"Tb": {"Vzz_1e21_V_per_m2": null}, "Pd": {"Vzz_1e21_V_per_m2": -5.83, "asymmetry": 0.53, "isotope": "105Pd", "quadrupole_coupling_size_MHz": 93.0, "highest_NQR_line_MHz": 26.6}, "Ge": {"Vzz_1e21_V_per_m2": 5.22, "asymmetry": 0.75, "Vzz_axis": "at 60° to its shortest bond (to Pd)", "isotope": "73Ge", "quadrupole_coupling_size_MHz": 24.7, "highest_NQR_line_MHz": 3.93}}}, "ground_state": {"method": "r²SCAN", "program": "our DFT code", "energy_above_hull_meV_per_atom": 0, "magnetic_order_without_4f_moments": "none"}, "notes_on_the_results": {"notes": ["In 10²¹ V/m², Vzz comes out as +7.71 (asymmetry 0.95) at Tb. That isn't given as a value, since the 4f electrons are frozen as a round shell, which leaves out their own gradient.", "By Löwdin's projections, Ge's p orbital along the axis of Vzz holds 0.99 electrons, and the two across it 1.07 each on average. These counts move charge from anions to cations, so they compare only between sites with like neighbours, and to about 0.03 electron. In our tests an imbalance of under 0.2 electron followed the gradient poorly.", "At Pd, a coarser mesh of k-points may change the gradient by up to a quarter, or by 0.04 × 10²¹ V/m² where it is small.", "Where the asymmetry is near 1, Vzz's sign and axis say little."]}, "run_times": {"this_property": ["Our DFT code, r²SCAN single point with electric field gradients, 2 runs (16 atoms): 16 s (300 k-points) and 31 s (672 k-points) on 16 vCPUs (AMD EPYC).", "Our DFT code, r²SCAN single point (16 atoms, 300 k-points): 21 s on 16 vCPUs (AMD EPYC).", "Together these used 18 vCPU-minutes."]}}